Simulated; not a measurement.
{"property": "capture of carriers at a defect's level", "host": "wurtzite GaN", "formula": "GaN", "space_group": "P6_3mc", "defect": "B on a site of Ga next to P on a site of N", "symbol": "B_Ga–P_N", "level": "(+3/+2)", "method": "Every value is calculated by DFT, and not measured, in our plane-wave PAW DFT code. Each is under its method's name: the screened hybrid HSE06; DD-r²SCAN, which is r²SCAN with a share of 1/ε∞ = 0.184 of unscreened exact exchange; the middle-range hybrid HISS; or plain r²SCAN, whose gap is too narrow. The cell has 156 sites, on r²SCAN's lattice, with one mean-value k-point and smooth cutoffs centred on 480 eV (HSE06 and HISS) and 510 eV (DD-r²SCAN and r²SCAN). Each charge's start came from a search of many sites, shapes and spins in r²SCAN and HSE06, on an earlier build. HSE06 relaxed those starts. To find two states that a downhill path joins, one charge's structure is then given the other charge and relaxed. Each method relaxed both states at those spins, and followed each along the line through the minima, with closed shells kept unpolarised. Lower electronic states were searched for at both minima's structures, and not at the other points. The points take a looser SCF tolerance than the default, which moved a test's energy by under 0.2 meV. Where the carrier leaves its orbital on the defect, the difference of the two curves is extended as a straight line. Levels have Kumagai and Oba's correction (Phys. Rev. B 89, 195205), and count from that method's own band edges. The ions beyond the cell are added, as a second vibration that a point charge displaces, to the relaxation energies, Huang–Rhys factors, light, barriers and cross-sections. Cross-sections follow Alkauskas, Yan and Van de Walle (Phys. Rev. B 90, 075202), on each method's anharmonic curves. All take HSE06's electron–phonon coupling with the bands within 26 meV of the edge, uncorrected for the cell's charge, and a point charge's Sommerfeld factor at HSE06's harmonic mean mass. That analysis is by our own code. There is no spin–orbit coupling, dispersion term, vibrational entropy or narrowing of the gap by vibrations.", "lab_check": {"result": "This kind missed most of the marks that were set before it was compared with measurements. Only its levels passed. The figures are HSE06's, mostly for Si, Ge and GaN, and no gate oxide or silicon nitride was checked.", "levels": "Passed in HSE06 and DD-r²SCAN, and missed in the other two. 55 of 57 were found, and missed by 0.13 eV on average (10% of the gap), and by up to 0.67. DD-r²SCAN's missed by 0.13, HISS's by 0.18 and r²SCAN's by 0.28. Differences within a host missed by 0.14 eV, which is 90% of their mean size, though those over 0.2 eV had the right sign in 93% of pairs. The only three in oxides (Ga₂O₃ and ZnO) were all about 0.4 eV too shallow (34 to 71% of their depth). HSE06's gaps of GaN and AlN are 8% too narrow, and the other hybrids' 5 to 16% too wide. Oxides' gaps may be further off.", "relaxation_energies": "Missed. 20 were too large by 0.17 eV on average (53% of the measured mean), as an offset and not a factor, and the other hybrids' were larger still. In GaN about 0.07 eV of that comes from how the measured ones are defined. Changes within a host were good to 28%, and those over 0.1 eV had the right sign in 96% of pairs. Ten phonon energies were 37% too low, largely as they leave out the ions beyond the cell.", "light": "Missed. All 16 energies were too low, by 0.45 eV on average (17%; DD-r²SCAN's missed by 12% and HISS's by 11%) and by up to 1.3 in ZnO, though changes over 0.2 eV within a host all had the right sign. Ten widths in GaN were within 11% on average, but their order was unreliable.", "cross_sections": "Missed badly. 30 of 44 got a value. The 16 that release under three times their relaxation energy were off by a median factor of 10, and by up to 10⁵. The other 14 were off by a median factor of about 6,000, and by up to 10¹⁰ or more, nearly all too low, as were all 7 at attractive centres.", "barriers": "Missed. The cross-sections' own had a value for only 11, which missed by 0.02 eV on average, or as much as their size. Of the 16 classical barriers on the curves, 8 were under 0.1 eV, and the rest were 0.12 to 2.3 eV. So a high barrier or a small cross-section here doesn't show that the real capture is slow."}, "known_error": "A random sample, of 69 levels of 25 defects, was repeated in HSE06 in a cell about twice as large, at one k-point. In gaps over 2 eV the levels moved by 0.3% of the gap on average, the relaxation energies by 1.5% of their mean and the barriers by 5% of theirs. In narrower gaps those were 1.3%, 7% and 27%, the last mostly in a few cases. Cross-sections typically moved under twofold, but at worst by over 10⁵ (in Ge). By the later, fuller set of those repeats, about one in nine distances between the minima, and one in seven Huang–Rhys factors, moved by 10% or more. Searching 26 crossings in all coordinates changed their barriers by about 20% of their mean, and lowered 5 by over 0.1 eV. In a small cell, VASP's HSE06 repeated 172 sums of the two relaxation energies to 0.3% of their mean in the wider gaps, and to 0.5% in the narrower. In one more it ended in another electronic state, and was 55% higher. A barrier that rests on an extended curve is rough. Searching 61 defects again, with three times the random moves, found a lower state at 7 of their 183 stable charges (4%).", "definitions": "Q is the mass-weighted distance along the straight line from the higher charge's minimum (x = 0) to the lower's (x = 1). A charge's relaxation energy is its energy at the other's structure above its own minimum. Its phonon energy is from the cell's curvature along Q about that minimum, and its Huang–Rhys factor counts the phonons in its relaxation. A barrier on the curves is the least classical energy at which the two states meet, with the carrier at its band's edge. Tunnelling or a crossing off the line can make a real activation energy far lower, and a repulsive centre's field adds to it. Marcus's is (released − λ)²/4λ, for the mean relaxation energy λ, where the two are within twofold. A capture is inverted if it releases more than the final charge's relaxation energy. Light's energies are vertical ones, between the level and that band's edge. They're given where they lie in the gap and both charges keep the carrier on the defect, and don't show that it glows. A width is at half height, for a Gaussian. It takes one vibration along the line for all those in the cell, and so is narrower than they would give wherever soft and stiff ones both take part. A cross-section is for direct capture by many phonons alone, into one final structure, and is the coefficient over √(3kT/m), with the density-of-states mass. It leaves out capture through excited or hydrogen-like states, other vibrations, Auger capture and light, so a real one can be far larger. The carrier is taken to be in its band, though many oxides trap holes by themselves. A host's atom between the sites, with an empty site beside it, has sometimes just swung aside by about 1 Å, with its bonds whole. A small v is a vacancy.", "notes_with_values_in_HSE06_unless_they_name_another_method": ["Some of these results are doubtful; see the notes after them."], "band_gap_eV": {"HSE06": 3.21, "DD-r²SCAN": 3.69, "HISS": 4.06, "r²SCAN": 2.36}, "level_above_valence_band_eV": {"HSE06": 0.94, "DD-r²SCAN": 1.21, "HISS": 1.39, "r²SCAN": 0.4}, "distance_between_the_minima_u½Å": {"HSE06": 3.15, "DD-r²SCAN": 3.21, "HISS": 3.36, "r²SCAN": 3.02}, "longest_move_of_an_atom_Å": {"HSE06": 0.28, "DD-r²SCAN": 0.29, "HISS": 0.31, "r²SCAN": 0.27}, "part_of_each_relaxation_energy_from_ions_beyond_the_cell_eV": 0.14, "states": [{"charge": 3, "net_spin_μB": 1, "structure_in_HSE06": "One B lies between the sites, with 2 N at 1.41 to 1.49 Å, 1 P at 1.86 Å and 1 Ga at 2.28 Å. One P lies 0.71 Å from a 4-fold site of Ga, with 2 N at 1.70 to 1.74 Å, 1 B at 1.86 Å and 1 Ga at 2.60 Å. A 4-fold site of N is empty, 2.18 Å from the B and 1.86 Å from the P. Those two atoms are 1.86 Å apart. Of the host's other atoms, these have drawn apart: Ga–N from 1.95 to 3.17 Å.", "relaxation_energy_eV": {"HSE06": 0.73, "DD-r²SCAN": 0.77, "HISS": 0.86, "r²SCAN": 0.65}, "phonon_energy_meV": {"HSE06": 22, "DD-r²SCAN": 22, "HISS": 22, "r²SCAN": 21}, "Huang_Rhys_factor": {"HSE06": 29.0, "DD-r²SCAN": 30.0, "HISS": 34.0, "r²SCAN": 25.0}}, {"charge": 2, "net_spin_μB": 0, "structure_in_HSE06": "One B lies between the sites, with 2 N at 1.42 to 1.49 Å, 1 P at 1.87 Å and 1 Ga at 2.28 Å. One P lies 0.75 Å from a 4-fold site of Ga, with 2 N at 1.72 to 1.75 Å, 1 B at 1.87 Å and 1 Ga at 2.57 Å. A 4-fold site of N is empty, 2.16 Å from the B and 1.92 Å from the P. Those two atoms are 1.87 Å apart. Of the host's other atoms, these have drawn apart: Ga–N from 1.95 to 3.15 Å.", "relaxation_energy_eV": {"HSE06": 0.84, "DD-r²SCAN": 0.87, "HISS": 0.95, "r²SCAN": 0.78}, "phonon_energy_meV": {"HSE06": 27, "DD-r²SCAN": 27, "HISS": 27, "r²SCAN": 26}, "Huang_Rhys_factor": {"HSE06": 28.0, "DD-r²SCAN": 29.0, "HISS": 31.0, "r²SCAN": 26.0}}], "electron_capture": {"reaction": "B_Ga–P_N(+3) + e⁻ → B_Ga–P_N(+2)", "centre": "attractive", "energy_released_eV": {"HSE06": 2.27, "DD-r²SCAN": 2.48, "HISS": 2.67, "r²SCAN": 1.96}, "barrier_rests_on_an_extended_curve_in": "DD-r²SCAN, HISS and r²SCAN", "Marcus's_barrier_eV": {"HSE06": 0.7, "DD-r²SCAN": 0.84, "HISS": 0.87, "r²SCAN": 0.54}, "emitted_light_eV": {"HSE06": 1.43, "DD-r²SCAN": 1.61, "HISS": 1.72, "r²SCAN": 1.18}, "its_width_at_0_K_eV": {"HSE06": 0.4, "DD-r²SCAN": 0.4, "HISS": 0.41, "r²SCAN": 0.39}, "absorbed_light_that_frees_the_carrier_eV": {"HSE06": 3.01, "DD-r²SCAN": 3.25, "HISS": 3.53}, "doubts_on_the_cross_section": "An attractive centre often captures much faster through its hydrogen-like states.", "direct_multiphonon_cross_section_at_300_K_cm²": {"HSE06": 1.4e-19, "DD-r²SCAN": 4.8e-21, "HISS": 7.7e-22, "r²SCAN": 7.3e-18}, "its_range_among_the_hybrids_in_decades": 2.3, "in_HSE06": {"coupling_eV_per_u½Å": 0.036, "coupling_taken_at": "B_Ga–P_N(+2)", "Sommerfeld_factor_at_300_K": 22.0, "coefficient_at_300_K_cm³_per_s": 3.6e-12, "cross_section_cm²": {"150 K": 8.2e-21, "450 K": 1.6e-18}, "its_activation_energy_near_300_K_eV": 0.14}}, "hole_capture": {"reaction": "B_Ga–P_N(+2) + h⁺ → B_Ga–P_N(+3)", "centre": "repulsive", "energy_released_eV": {"HSE06": 0.94, "DD-r²SCAN": 1.21, "HISS": 1.39, "r²SCAN": 0.4}, "barrier_on_the_curves_eV": {"HSE06": 0.02, "DD-r²SCAN": 0.09, "r²SCAN": 0.03}, "Marcus's_barrier_eV": {"HSE06": 0.01, "DD-r²SCAN": 0.05, "HISS": 0.06, "r²SCAN": 0.03}, "emitted_light_eV": {"HSE06": 0.21, "DD-r²SCAN": 0.44, "HISS": 0.53}, "its_width_at_0_K_eV": {"HISS": 0.39}, "absorbed_light_that_frees_the_carrier_eV": {"HSE06": 1.78, "DD-r²SCAN": 2.08, "HISS": 2.34, "r²SCAN": 1.18}, "doubts_on_the_cross_section": "A point charge overstates the repulsion of so heavy or weakly screened a carrier.", "direct_multiphonon_cross_section_at_300_K_cm²": {"HSE06": 1e-19, "DD-r²SCAN": 1.9e-20, "HISS": 1e-20, "r²SCAN": 4.8e-20}, "its_range_among_the_hybrids_in_decades": 1.0, "in_HSE06": {"coupling_eV_per_u½Å": 0.0079, "coupling_taken_at": "B_Ga–P_N(+3)", "Sommerfeld_factor_at_300_K": 7.2e-05, "coefficient_at_300_K_cm³_per_s": 1e-12, "cross_section_cm²": {"150 K": 4.9e-21, "450 K": 4e-19}, "its_activation_energy_near_300_K_eV": 0.1}}, "agreement_between_methods": {"the_level_lies": {"in the gap's lower half": "HSE06, DD-r²SCAN, HISS and r²SCAN"}, "the_lower_barrier_on_the_curves_is": {"the hole's": "HSE06, DD-r²SCAN, HISS and r²SCAN"}, "the_electron's_capture_is": {"inverted": "HSE06, DD-r²SCAN, HISS and r²SCAN"}, "the_hole's_capture_is": {"inverted": "HSE06, DD-r²SCAN and HISS", "not inverted": "r²SCAN"}, "range_of_λ_among_the_hybrids_as_percent_of_its_mean": 14}, "atoms_in_HSE06": {"orbital_that_takes_the_carrier": "By Löwdin's projections at x = 0.5 and one k-point, which can make like atoms differ, it has 20% on Ga3 (mostly p), 18% on Ga1 (mostly p) and 12% on P1 (mostly p), and 6% on the half of the atoms that is furthest from the defect.", "bonds_and_near_distances_that_change_most_Å_from_+3_to_+2": ["Ga1–Ga3 3.180 → 2.731", "N2–Ga1 1.948 → 2.024", "Ga3–N6 1.938 → 2.006", "N5–Ga1 1.897 → 1.962", "N7–Ga3 1.927 → 1.979", "Ga1–N9 1.887 → 1.934"], "columns": "atom | place at x = 0, in Å from the defect's middle | move to x = 1, in Å | moments at x = 0 and 1, in μB | Bader charges likewise", "nearest_atoms": ["B1 | 0.42 0.97 -0.56 | 0.00 -0.03 0.02 | 0.02 0.00 | 1.85 1.80", "P1 | 0.60 -0.36 0.72 | 0.05 -0.03 0.03 | 0.11 0.00 | 1.05 1.04", "N1 | 0.54 2.36 -0.32 | 0.00 -0.02 0.02 | 0.00 0.00 | -1.95 -1.95", "N2 | 0.47 0.46 -1.96 | 0.00 -0.01 0.02 | 0.03 0.00 | -1.90 -1.91", "N3 | 0.61 0.19 2.33 | 0.03 0.02 0.02 | 0.02 0.00 | -1.86 -1.85", "N4 | 2.16 -0.74 0.06 | 0.06 0.01 0.00 | 0.04 0.00 | -1.82 -1.83", "Ga1 | -1.15 -0.61 -2.14 | -0.10 -0.01 0.27 | 0.16 0.00 | 1.44 1.19", "Ga2 | -0.91 -2.48 0.56 | -0.01 0.06 -0.03 | 0.05 0.00 | 1.48 1.49", "Ga3 | -2.70 0.34 0.47 | 0.12 -0.10 -0.12 | 0.21 0.00 | 1.34 1.18", "Ga4 | 0.55 2.44 -2.30 | 0.00 -0.03 0.01 | 0.00 0.00 | 1.70 1.69", "N5 | -1.01 -2.41 -2.72 | -0.02 0.03 0.02 | 0.02 0.00 | -1.66 -1.66", "N6 | -2.59 0.29 2.40 | 0.01 -0.01 -0.04 | 0.03 0.00 | -1.66 -1.66", "N7 | -2.61 2.15 -0.18 | -0.01 -0.01 0.00 | 0.04 0.00 | -1.67 -1.67", "N8 | -4.23 -0.61 -0.17 | -0.03 0.00 0.00 | 0.05 0.00 | -1.66 -1.68", "N9 | -2.65 0.34 -2.77 | -0.01 0.00 -0.01 | 0.04 0.00 | -1.66 -1.67"]}, "curves_in_HSE06": {"columns": "x | Q in u½Å | the cell's energy in eV above its own minimum, of B_Ga–P_N(+3) | of B_Ga–P_N(+2). Brackets mark a point that the curve leaves out, as one charge's electrons are changing their state there or before it, and a dash one that wasn't obtained.", "points": ["-2.42 | -7.61 | 2.282 | –", "-1.69 | -5.33 | 1.368 | (3.556)", "-1.07 | -3.36 | 0.580 | 2.474", "-0.50 | -1.56 | 0.131 | 1.435", "0.00 | 0.00 | 0.000 | 0.701", "0.25 | 0.79 | 0.035 | 0.412", "0.50 | 1.57 | 0.144 | 0.192", "0.75 | 2.36 | 0.328 | 0.050", "1.00 | 3.15 | 0.590 | 0.000", "1.42 | 4.48 | 1.217 | 0.165", "1.79 | 5.64 | 1.979 | 0.635", "2.13 | 6.72 | (2.956) | 1.444", "2.46 | 7.74 | – | 2.659"]}, "host_crystal": {"primitive_cell_Å": ["3.1839 0.0000 0.0000", "-1.5920 2.7574 0.0000", "0.0000 0.0000 5.1846"], "supercell_matrix": [[3, -1, 1], [-2, -3, 2], [1, -2, -2]], "nearest_image_Å": 12.6, "means_over_directions_in_r²SCAN": {"optical_permittivity": 5.43, "static_permittivity": 9.95, "mean_longitudinal_optical_phonon_meV": 91}, "masses_of_one_band_and_valley_in_HSE06": {"electron": {"density_of_states": 0.2, "harmonic_mean": 0.2}, "hole": {"density_of_states": 1.4, "harmonic_mean": 0.51}}}, "notes_on_the_results": {"notes_with_values_in_HSE06_unless_they_name_another_method": ["In B_Ga–P_N(+3), B has left its site.", "B_Ga–P_N(+3) is never the lowest charge (a negative U), by at least 0.50 eV: +4 and 0 are equal at 0.51 eV from the valence band's edge.", "This B_Ga–P_N(+2) lies 0.87 eV above the lowest that was found at that charge, and so is metastable. The level between the two charges' lowest states is at 0.07 eV from the valence band's edge.", "In B_Ga–P_N(+2), B has left its site.", "B_Ga–P_N(+2) is never the lowest charge (a negative U), by at least 0.07 eV: +4 and 0 are equal at 0.51 eV from the valence band's edge."]}, "run_times": ["HSE06 relaxation and search for lower electronic states in our DFT code, 4 runs (156 atoms): 21 to 46 s each on one H100.", "HSE06 in our DFT code: both charges' relaxations, the points of both curves, and the searches for lower electronic states (156 atoms): 181 s on one H100.", "HSE06 relaxation of the perfect supercell, and band edges in the primitive cell, in our DFT code (156 atoms): 19 s on one H200.", "HSE06 electron–phonon couplings with the band edges in our DFT code (156 atoms): 125 s on one H100.", "DD-r²SCAN in our DFT code: both charges' relaxations, the points of both curves, and the searches for lower electronic states (156 atoms): 201 s on one H100.", "DD-r²SCAN relaxation of the perfect supercell, and band edges in the primitive cell, in our DFT code (156 atoms): 17 s on one H200.", "HISS in our DFT code: both charges' relaxations, the points of both curves, and the searches for lower electronic states (156 atoms): 205 s on one H100.", "HISS relaxation of the perfect supercell, and band edges in the primitive cell, in our DFT code (156 atoms): 28 s on one H200.", "r²SCAN in our DFT code: both charges' relaxations, the points of both curves, and the searches for lower electronic states (156 atoms): 879 s on 32 vCPUs (AMD EPYC 9755).", "r²SCAN relaxation of the perfect supercell, and band edges in the primitive cell, in our DFT code (156 atoms): 12 s on one H200."]}